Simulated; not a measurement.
{"formula": "NiRh3Ga2", "space_group": "P-3m1", "property": "magnetic moments under pressure", "method": {"name": "r²SCAN, from cells of slightly less and more volume with the shape and atoms relaxed, at 0 K", "program": "dft", "known_error": "In our tests of r²SCAN on three strongly magnetic metals, the net moment's fall with pressure was within 12% of the measured one in two of them, but three times too small in YFe₂, and in 29 crystals whose d ln m/d ln V was 1 or more, another meta-GGA found no magnetic order in half, and typically differed by a factor of two in the rest."}, "notes": ["The remaining notes are on the crystal's structure and ground state.", "r²SCAN can give a metal moments that are too large, or that the real one lacks, and can choose the wrong order."], "structure": {"cell": {"a": 4.205, "c": 5.152}, "sites": [["Ni", "1a", 0, 0, 0], ["Rh", "1b", 0, 0, 0.5], ["Rh", "2d", "1/3", "2/3", 0.1697], ["Ga", "2d", "1/3", "2/3", 0.6799]], "relaxed_in": "r²SCAN", "starting_structure": "a guess, made by putting other elements into another crystal's structure, and relaxing or resizing it with learned potentials"}, "values": {"log_moment_slope_with_log_volume": 0.53, "hydrostatic_bulk_modulus_GPa": 217}, "ground_state": {"method": "r²SCAN", "program": "dft", "energy_above_hull_meV_per_atom": 0, "magnetic_order": "ferromagnetic"}, "notes_on_the_results": {"notes": ["With 2% less and more volume (steps of 0.02 in ln V), and the shape and atoms relaxed, in the same magnetic order, the pressure changes by +4.55 and −4.12 GPa, which is a bulk modulus of 217 GPa. Each 1% of volume changes a by 0.33% and c by 0.34%.", "The integral of the spin density's size, which is 0.37 μB per atom, changes by −1.13% when squeezed and by +0.98% when stretched, so d ln m/d ln V is 0.53. The net moment changes by −0.011 and +0.007 μB per formula unit."]}, "run_times": {"this_property": ["r²SCAN relaxation in a fixed cell, 5 runs (6 atoms, 1,152 k-points, spin-polarised): from 13 s to 24 s (both of those: 3 steps) on 16 vCPUs (AMD EPYC), summing to 83 s."]}}